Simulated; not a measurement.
{"formula": "BaV2SiO8", "space_group": "C2/m", "property": "refractive index and optical absorption", "method": {"name": "r²SCAN by independent particles, moved to HSE06's gap, without excitons, local fields, phonons or spin–orbit coupling", "program": "dft", "known_error": "In our tests on 54 crystals with direct gaps over 1.2 eV, it missed the refractive index measured below the gap by 3% on average, while Abbe numbers were about a quarter too high, and absorption near the edge was often only half the measured."}, "notes": ["The onsets share the error of HSE06's gap. In our tests on 35 oxides of early transition metals to which it gave over 4 eV, HSE06's gap was always wider than the measured one, mostly an edge of absorption, by 1.0 eV on average.", "The remaining notes are on the crystal's structure and ground state.", "In our tests on thirteen oxides of pentavalent V, the gap in r²SCAN was from 13% narrower than the measured one to 30% wider, and more often wider."], "structure": {"cell": {"a": 8.482, "b": 5.352, "c": 7.475, "beta": 93.79}, "sites": [["Ba", "2a", 0, 0, 0], ["V", "4i", 0.3666, 0, 0.6966], ["Si", "2c", 0, 0, 0.5], ["O", "4i", 0.2053, 0, 0.5529], ["O", "4i", 0.3201, 0, 0.9088], ["O", "8j", 0.0219, 0.2308, 0.332]], "relaxed_in": "r²SCAN", "starting_structure": "a calculated one from the Open Quantum Materials Database"}, "values": {"refractive_index_at_long_wavelengths": 1.94, "electronic_permittivity": 3.77, "refractive_index_at_589_nm": 1.99, "refractive_index_at_589_nm_by_polarisation": {"at 11° from a": 1.96, "along b": 1.98, "at 15° from c": 2.03}, "birefringence_at_long_wavelengths": 0.065, "birefringence_at_589_nm": 0.068, "abbe_number": 26, "onset_of_direct_absorption_at_1_per_μm_eV": 4.8, "onset_above_band_gap_eV": 0.21, "onset_of_direct_absorption_at_10_per_μm_eV": 4.94, "direct_absorption_at_589_nm_per_μm": 0, "efficiency_of_an_ideal_solar_cell_0.5_μm_thick_by_direct_absorption_percent": 0.0}, "ground_state": {"method": "r²SCAN", "program": "dft", "energy_above_hull_meV_per_atom": 35, "magnetic_order": "none"}, "notes_on_the_results": {"notes": ["Every transition is moved up by 1.17 eV, which makes the least direct gap 4.61 eV, as in HSE06. The band gap in HSE06 is 4.58 eV, and without phonons nothing is absorbed between the two.", "The transition across r²SCAN's least direct gap, at Γ, is forbidden or nearly so: its Kane energy 2|p|²/m is under 0.01 eV. The first transition at that point whose mean Kane energy is 1 eV or more lies 2.60 eV higher.", "Some polarisation reaches 1 per μm at 4.69 eV, and at 4.95 eV all of them do, a spread of 0.26 eV. The first polarisation lies along b and the last at 42° from c, 90° apart.", "Up to 12 eV, the mean ε₂, smoothed by 0.1 eV, has peaks of 3.8 at 5.8 eV, 5.0 at 7.3 eV and 4.0 at 8.4 eV."]}, "run_times": {"this_property": ["HSE06 single point with band energies (12 atoms, 36 k-points, bands at 3 k-points): 14 s on 16 vCPUs (AMD EPYC).", "r²SCAN single point with independent-particle optics (12 atoms, 96 k-points, 48-point k-mesh for the optics, 96 bands, k·p interpolation between the k-points): 40 s on 4 vCPUs (AMD EPYC).", "r²SCAN single point with independent-particle optics (12 atoms, 96 k-points, 1 k-point for the optics, 35 empty bands): 17 s on 4 vCPUs (AMD EPYC).", "Together these used 7.5 vCPU-minutes."]}}